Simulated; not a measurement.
{"subject": "Segregation of P in place of Si to the coincidence interface of tetragonal MoSi2(110) with Si-terminated 3C-SiC(111)", "series": ["Guests in place of Si at the coincidence interface of tetragonal MoSi2(110) with Si-terminated 3C-SiC(111), in which the guest changes", "P in place of Si at the interfaces of MoSi2 (C11b), in which the other material or the faces that meet changes"], "method": "Plane-wave PAW r²SCAN, at a cutoff of 450 eV, with no spin–orbit coupling, zero-point energy or entropy. The periodic cell has 144 sites and one guest for every 0.71 nm² of the interface, 9.0 Å from its images. Its size is fixed, and its second interface, whose atoms are held, is 13.5 Å away across the MoSi2. The learned potential PET-MAD proposed forms at the interface from 73 starts. r²SCAN relaxed 9 of those forms, mostly the likeliest to be lowest. The perfect crystal, in a cell of 81 sites, was searched likewise. Throughout, the perfect crystal included, the guest replaces one Si atom. It may prefer another sort of site, which isn't compared here. A guest beside a vacancy wasn't tried, and a large one may lie lower there. Nor was it tried on the sites of the SiC or inside that, where it may lie lower. Relaxations ran to 0.015 eV/Å, looser than the program's default, on 6 k-points with a Gaussian smearing of 0.25 eV. Each energy is a single point on 35 k-points, at a smearing of 0.15 eV, with a search for lower electronic states, extrapolated to no smearing. In those the program solves a few k-points and interpolates to the rest, which isn't its default, and the search's trials take a coarser mesh. The other cells' meshes are about as dense. The other methods are such single points on r²SCAN's lowest structures, scaled to their own volume of MoSi2: PBEsol (390 eV, lengths × 0.9978) and RPBE (390 eV, lengths × 1.0101). Neighbours are an element's atoms up to 1.25 times as far as its nearest. A segregation energy is a form's energy less that of the guest's lowest form in the perfect crystal, so a negative one means that the interface binds it. The perfect crystal's lowest form was also relaxed in r²SCAN in a cell of 432 sites. That changes its lowest energy by -0.05 eV in r²SCAN, -0.05 eV in PBEsol and -0.05 eV in RPBE, and the segregation energies count from there. Whether the guest would dissolve or precipitate isn't tested.", "known_errors": "In our tests on 6 cases at interfaces, twice the area moved the lowest segregation energy by 0.04 eV on average (8% of the mean size, and at most 0.11 eV), and the change in the work of separation by 0.07 eV on average (8% of the mean size, and at most 0.18 eV). Harder searches on other potentials found a form over 0.05 eV lower, in the bulk or at the interface, in none of 20 random cases, and on the faces in 4 of 20. None of those tests had a compound wire or SiO2. In MoSi2 and WSi2 a defect's energy can converge slowly with the cell's size. So a weak binding's sign may differ at a lower coverage. ", "lab_check": "Too few measurements could be compared to pass or fail our segregation energies at interfaces. Against the only one, a loosely measured enthalpy at Al's interface with Al₂O₃, r²SCAN bound the guest too weakly, by 57% of the measured size.", "clean_interface": {"method": "r²SCAN", "surface_cells_of_wire_and_partner": [4, 9], "angle_between_their_shortest_lattice_vectors_deg": 0.1, "wire_strain_percent": 0, "partner_principal_strains_percent": [-2.0, -2.3], "wire_thickness_A": 13.5, "partner_thickness_A": 10.5, "wire_atoms_in_a_full_layer": 12, "wire_atoms_added_at_the_interface": 0, "wires_outer_layers": [{"atoms": 12, "spacing_from_the_partners_first_layer_A": 2.42}], "pairs_across_the_interface": {"Mo-C": {"shortest_A": 3.04}, "Mo-Si": {"shortest_A": 2.52, "within_3.18_A": {"pairs_per_nm2": 9.9, "mean_A": 2.78}}, "Si-C": {"shortest_A": 3.09}, "Si-Si": {"shortest_A": 2.34, "within_2.66_A": {"pairs_per_nm2": 2.8, "mean_A": 2.4}}}, "work_of_separation_J_m2": 3.28, "work_of_parting_one_layer_within_the_wire_J_m2": 4.05, "found_by": "learned potentials' searches over translations and the number of the wire's formula units, with the lowest forms relaxed in r²SCAN. The orientation and termination were chosen, and the interface was kept sharp."}, "in_the_perfect_crystal": [{"form": "in place of Si", "r²SCAN": {"site_without_the_guest": {"neighbours": "9 Si at a mean 2.88 Å and 5 Mo at a mean 2.60 Å", "Voronoi_volume_A3": 13.4}, "guest_to_neighbours_A": {"Mo": [2.56, 2.56, 2.56, 2.56, 2.63], "Si": [2.59, 2.67, 2.67, 2.67, 2.67, 3.22, 3.22, 3.22, 3.22]}, "guest_Voronoi_volume_A3": 13.4, "largest_move_of_the_host_A": 0.05, "guest_Bader_charge_e": -0.76, "guest_Hirshfeld_moment_muB": 0.0}, "PBEsol": {"guest_Hirshfeld_moment_muB": 0.0}, "RPBE": {"guest_Hirshfeld_moment_muB": 0.0}}], "at_the_interface": [{"form": "in place of Si, 1.0 Å from the plane", "such_places_per_nm2": 1.41, "r²SCAN": {"site_without_the_guest": {"neighbours": "5 Si at a mean 2.60 Å and 4 Mo at a mean 2.66 Å", "Voronoi_volume_A3": 14.3}, "guest_to_neighbours_A": {"Si": [2.26, 2.66, 2.69, 2.71, 2.82], "Mo": [2.56, 2.57, 2.58, 2.85]}, "guest_Voronoi_volume_A3": 14.4, "largest_move_of_the_host_A": 0.23, "guest_Bader_charge_e": -1.05, "guest_Hirshfeld_moment_muB": 0.0, "segregation_energy_eV": -0.64}, "PBEsol": {"guest_Hirshfeld_moment_muB": 0.0}, "RPBE": {"guest_Hirshfeld_moment_muB": 0.0}}, {"form": "in place of Si, 1.1 Å from the plane", "such_places_per_nm2": 1.41, "r²SCAN": {"site_without_the_guest": {"neighbours": "5 Si at a mean 2.61 Å and 4 Mo at a mean 2.61 Å", "Voronoi_volume_A3": 14.3}, "guest_to_neighbours_A": {"Si": [2.27, 2.63, 2.69, 2.69], "Mo": [2.57, 2.59, 2.6, 2.92]}, "guest_Voronoi_volume_A3": 14.8, "largest_move_of_the_host_A": 0.19, "guest_Bader_charge_e": -1.06, "guest_Hirshfeld_moment_muB": 0.0, "segregation_energy_eV": -0.63}}, {"form": "in place of Si, 1.3 Å from the plane", "such_places_per_nm2": 1.41, "r²SCAN": {"site_without_the_guest": {"neighbours": "7 Si at a mean 2.74 Å, 4 Mo at a mean 2.61 Å and 1 C at a mean 3.15 Å", "Voronoi_volume_A3": 14.1}, "guest_to_neighbours_A": {"Mo": [2.51, 2.56, 2.6, 2.62], "Si": [2.56, 2.56, 2.61, 2.69, 2.91, 2.96, 3.13, 3.16], "C": [3.17]}, "guest_Voronoi_volume_A3": 14.2, "largest_move_of_the_host_A": 0.07, "guest_Bader_charge_e": -0.79, "guest_Hirshfeld_moment_muB": 0.0, "segregation_energy_eV": -0.56}}, {"form": "in place of Si, 1.3 Å from the plane", "such_places_per_nm2": 1.41, "r²SCAN": {"site_without_the_guest": {"neighbours": "8 Si at a mean 2.83 Å, 4 Mo at a mean 2.60 Å and 3 C at a mean 3.67 Å", "Voronoi_volume_A3": 14.3}, "guest_to_neighbours_A": {"Mo": [2.51, 2.54, 2.59, 2.65], "Si": [2.56, 2.59, 2.68, 2.74, 2.75, 3.13, 3.17, 3.17], "C": [3.24, 3.75, 4.01]}, "guest_Voronoi_volume_A3": 14.3, "largest_move_of_the_host_A": 0.06, "guest_Bader_charge_e": -0.79, "guest_Hirshfeld_moment_muB": 0.0, "segregation_energy_eV": -0.49}}, {"form": "in place of Si, 3.5 Å from the plane (the tightest site)", "such_places_per_nm2": 1.41, "r²SCAN": {"site_without_the_guest": {"neighbours": "5 Mo at a mean 2.58 Å and 8 Si at a mean 2.82 Å", "Voronoi_volume_A3": 13.1}, "guest_to_neighbours_A": {"Mo": [2.43, 2.54, 2.57, 2.59, 2.62], "Si": [2.63, 2.64, 2.65, 2.65, 2.66, 3.18, 3.19, 3.2, 3.25]}, "guest_Voronoi_volume_A3": 13.1, "largest_move_of_the_host_A": 0.06, "guest_Bader_charge_e": -0.77, "guest_Hirshfeld_moment_muB": 0.0, "segregation_energy_eV": -0.46}}, {"form": "in place of Si, 1.3 Å from the plane", "such_places_per_nm2": 1.41, "r²SCAN": {"site_without_the_guest": {"neighbours": "8 Si at a mean 2.81 Å, 4 Mo at a mean 2.59 Å and 2 C at a mean 3.50 Å", "Voronoi_volume_A3": 14.2}, "guest_to_neighbours_A": {"Mo": [2.51, 2.54, 2.57, 2.61], "Si": [2.62, 2.62, 2.65, 2.68, 2.77, 3.09, 3.14, 3.15], "C": [3.22, 3.79, 4.0]}, "guest_Voronoi_volume_A3": 14.2, "largest_move_of_the_host_A": 0.07, "guest_Bader_charge_e": -0.74, "guest_Hirshfeld_moment_muB": 0.0, "segregation_energy_eV": -0.4}}, {"form": "in place of Si, 1.1 Å from the plane (the roomiest site)", "such_places_per_nm2": 1.41, "r²SCAN": {"site_without_the_guest": {"neighbours": "4 Mo at a mean 2.63 Å, 7 Si at a mean 2.77 Å and 3 C at a mean 3.53 Å", "Voronoi_volume_A3": 14.4}, "guest_to_neighbours_A": {"Mo": [2.53, 2.53, 2.56, 2.59], "Si": [2.63, 2.63, 2.66, 2.66, 2.84, 3.0, 3.15, 3.19], "C": [3.31, 3.73, 3.85]}, "guest_Voronoi_volume_A3": 14.3, "largest_move_of_the_host_A": 0.22, "guest_Bader_charge_e": -0.71, "guest_Hirshfeld_moment_muB": 0.0, "segregation_energy_eV": -0.25}}], "lowest_form": {"segregation_energy_eV": {"r²SCAN": -0.64, "PBEsol": -0.55, "RPBE": -0.59}, "agreement": "The methods agree on the sign. In r²SCAN, PBEsol and RPBE the interface binds the guest. They span 0.09 eV, or 14% of the largest."}, "cohesion": {"method": "The cell is parted between its two materials by 13 Å of vacuum, with a dipole correction, and relaxed. The change in the work of separation is the guest's energy on the faces less that in its lowest form at the interface (Rice and Wang's measure), so a positive one strengthens it and a negative one embrittles it. This is ideal brittle parting, with no plasticity, and it matters only as far as the guest gathers there. r²SCAN relaxed 3 of the potential's forms on the faces. The two materials stay joined at the cell's second interface.", "lab_check": "This sort missed its lab check, of the sign of a guest's effect on adhesion. With the guest in the lowest form that counted on either face, r²SCAN (in some cases r²SCAN+rVV10) had the right sign in 12 of 13 cases where it lowers a measured adhesion, and in 6 of 11 where it raises one (3 of 11 before we found values on oxides' faces unsound, and stopped counting them). With the guest kept on the wire's face those were 9 of 13 and 9 of 11. Most of the measurements are loose, and a bare face can be far more reactive than a real one.", "doubts": ["Some of these results are doubtful; see the notes after them."], "with_the_guest_on_the_face_of_the_wire": {"form": "in place of Si, in the outermost plane of the face of MoSi2", "r²SCAN": {"site_without_the_guest": {"neighbours": "4 Si at a mean 2.61 Å and 4 Mo at a mean 2.61 Å"}, "guest_to_neighbours_A": {"Mo": [2.52, 2.52, 2.55, 2.64], "Si": [2.57, 2.66, 2.73, 2.73, 3.19, 3.19]}, "largest_move_of_the_host_A": 0.09, "guest_Bader_charge_e": -0.74, "guest_Hirshfeld_moment_muB": 0.0, "change_in_work_function_eV": 0.05, "segregation_energy_eV": -0.4}, "PBEsol": {"guest_Hirshfeld_moment_muB": 0.0}, "RPBE": {"guest_Hirshfeld_moment_muB": 0.0}, "change_in_work_of_separation_eV_per_guest": {"r²SCAN": 0.24, "PBEsol": 0.19, "RPBE": 0.16}, "at_this_coverage": {"r²SCAN": {"J_m2": 0.05, "percent_of_the_clean_work": 1.7}}, "agreement": "The methods agree on the sign. In r²SCAN, PBEsol and RPBE it raises the work of this parting, which isn't the easiest. They span 0.08 eV, or 33% of the largest."}, "with_the_guest_on_the_face_of_the_other_material": {"form": "1.8 Å beyond the outermost plane of the face of SiC, with one Si site left empty on the other face", "r²SCAN": {"site_without_the_guest": {"neighbours": "4 Si at a mean 2.61 Å and 4 Mo at a mean 2.61 Å"}, "guest_to_neighbours_A": {"Si": [2.36, 2.36, 2.36], "C": [3.05, 3.06, 3.06]}, "largest_move_of_the_host_A": 0.15, "guest_Bader_charge_e": -1.19, "guest_Hirshfeld_moment_muB": 0.05, "change_in_work_function_eV": 0.04, "segregation_energy_eV": -1.38}, "PBEsol": {"guest_Hirshfeld_moment_muB": 0.07}, "RPBE": {"guest_Hirshfeld_moment_muB": 0.05}, "change_in_work_of_separation_eV_per_guest": {"r²SCAN": -0.74, "PBEsol": -0.61}, "at_this_coverage": {"r²SCAN": {"J_m2": -0.17, "percent_of_the_clean_work": -5.1}}}, "notes_on_the_results": {"doubts": ["In r²SCAN, PBEsol and RPBE, on the faces, the cell without the guest is magnetic, and the guest can change its moments."]}}, "structure": {"about": "The lowest form at the interface, relaxed in r²SCAN, in Å, from the guest outwards. The interface is normal to z.", "cell": [[9.035, 0.0, 0.0], [4.496, 7.837, 0.0], [-0.496, 0.055, 24.047]], "atoms": "P 0.00 0.00 0.00; Si 0.00 0.15 2.26; Mo -2.22 1.24 -0.28; Mo 2.23 1.24 -0.31; Mo 0.01 -2.57 -0.24; Si 0.00 2.64 -0.31; Si -2.31 -1.36 -0.27; Si 2.33 -1.37 -0.25; Si 1.15 0.62 -2.51; Mo -1.12 -0.70 -2.53; C 1.51 -0.71 2.85; C -1.50 -0.69 2.87; Si -1.14 1.90 -2.51; Si 1.12 -2.01 -2.48; C -0.02 1.92 2.79; Si -1.44 -2.42 2.18; Si 1.44 -2.45 2.16; Si -2.95 0.23 2.15; Si 2.97 0.21 2.13; Si 1.52 2.74 2.14; Si -1.58 2.72 2.14; Si -3.37 0.61 -2.50; Mo 1.13 3.21 -2.56; Si -1.10 -3.30 -2.50; Mo 3.38 -0.69 -2.56; C 0.00 -3.32 2.93; Si 2.22 3.88 -0.30; Si -2.27 3.87 -0.28; Si -4.52 -0.04 -0.31; C 3.00 1.92 2.88; Si 3.37 1.90 -2.46; C -3.03 1.92 2.93; Si -3.38 -2.00 -2.56; Si 0.00 -0.07 -4.77; Si 1.50 -0.69 4.72; Si -1.51 -0.68 4.74; Si -0.02 1.93 4.71; Si 4.52 2.56 -0.07; C -2.98 -3.31 2.75; Mo -4.51 -2.64 -0.47; C -4.51 -0.68 2.73; Si 0.00 2.55 -4.78; Mo -2.26 1.25 -4.78; Si -2.24 -1.36 -4.77; Mo 2.26 1.25 -4.79; Si 2.27 -1.37 -4.78; Mo 0.02 -2.68 -4.78; Si -4.51 -2.45 2.05; C 0.00 -1.54 5.40; C 1.49 1.05 5.35; C -1.51 1.06 5.39; Si 4.52 2.79 2.29; Si 0.01 -3.29 4.78; Si 3.00 1.93 4.76; Si -3.02 1.93 4.78; C 3.02 -1.56 5.31; C -3.02 -1.55 5.35; Si -2.99 -3.29 4.67; C -0.02 3.68 5.30; Si -4.51 -0.67 4.66; Si 2.25 3.85 -4.78; Si 4.51 -0.07 -4.78; Mo 5.62 3.21 -2.49; Si -5.65 -3.32 -2.56; Si 4.52 2.55 -4.76; C 4.51 1.05 5.37; Mo -4.51 -2.68 -4.80; Mo -1.12 -0.73 -7.01; Si 1.16 0.59 -7.05; C 2.99 3.68 5.38; Si -1.14 1.88 -7.04; C -6.04 -3.33 2.73; Si 1.13 -2.05 -7.04; Si -0.01 -1.53 7.28; Si 1.49 1.07 7.23; Si -1.51 1.06 7.28; Mo 1.13 3.19 -7.04; Si -3.37 0.58 -7.04; Mo 3.40 -0.74 -7.03; Si -1.10 -3.34 -7.04; C 0.00 0.21 7.93; Si 3.02 -1.54 7.20; Si -3.01 -1.54 7.26; Si 3.38 1.88 -7.04; Si -3.40 -2.05 -7.05; Si -0.02 3.69 7.20; Si -6.03 -3.30 4.65; C 1.50 -2.40 7.87; C 3.00 0.20 7.83; C -1.51 -2.42 7.94; C 1.48 2.81 7.83; C -1.51 2.81 7.87; C -3.03 0.21 7.93; Si 4.51 1.07 7.25; Si 3.00 3.69 7.26; C 6.03 3.68 5.38; Si 6.75 3.84 -4.78; Si 0.01 -0.10 -9.25; C -4.52 -2.41 7.86; C 4.52 2.83 7.88; Mo 5.64 3.18 -7.03; Mo -2.25 1.21 -9.26; Si -2.24 -1.40 -9.24; Mo 2.27 1.21 -9.27; Si -5.63 -3.34 -7.06; Mo 0.02 -2.71 -9.26; Si 0.01 2.53 -9.34; Si 2.29 -1.41 -9.34; Si -0.01 0.22 9.84; Si 6.02 3.69 7.24; Si 1.52 -2.37 9.75; Si 3.00 0.22 9.70; Si 1.49 2.83 9.70; Si -1.49 2.84 9.74; Si -1.52 -2.39 9.87; Si 2.24 3.79 -9.30; Si -3.02 0.21 9.86; Si 4.49 -0.10 -9.30; C -1.52 -0.66 10.42; C 1.55 -0.64 10.42; C 0.02 2.00 10.42; Mo -4.51 -2.71 -9.29; Si 4.54 2.53 -9.36; C 3.01 1.97 10.25; C 0.05 -3.26 10.49; Si -4.53 -2.40 9.75; C -2.99 1.99 10.49; Si 4.54 2.85 9.76; C -3.06 -3.32 10.43; C -4.59 -0.67 10.43; Mo -1.10 -0.76 -11.38; Si 1.16 0.55 -11.45; Si -1.16 1.81 -11.62; Si 1.10 -2.09 -11.62; Si -3.41 0.51 -11.47; Si -1.15 -3.39 -11.47; Mo 1.14 3.13 -11.57; Mo 3.39 -0.75 -11.57; Si -3.34 -2.06 -11.49; Si 6.76 3.81 -9.37; C -6.03 -3.27 10.32; Si 3.43 1.86 -11.91; Mo 5.66 3.15 -11.53; Si -5.60 -3.37 -11.84"}, "run_times": ["relaxations with the learned potential PET-MAD, which propose the guest's sites, 3 runs (81 to 144 atoms): 51 to 168 s each on 16 vCPUs (Intel Xeon).", "r²SCAN relaxation, 19 runs (81 to 144 atoms): 46 to 1,499 s each on 8 vCPUs (AMD EPYC, Intel Xeon).", "r²SCAN single point, with a search for lower electronic states, in the DFT code, 4 runs (81 atoms): 222 to 302 s each on 8 vCPUs (AMD EPYC).", "PBEsol stresses of the perfect crystal, for its lattice, in the DFT code (3 atoms): 20 s on 16 vCPUs (AMD EPYC).", "PBEsol single point, with a search for lower electronic states, in the DFT code, 4 runs (81 atoms): 78 to 282 s each on 8 vCPUs (AMD EPYC).", "RPBE stresses of the perfect crystal, for its lattice, in the DFT code (3 atoms): 19 s on 16 vCPUs (AMD EPYC).", "RPBE single point, with a search for lower electronic states, in the DFT code, 4 runs (81 atoms): 88 to 213 s each on 8 vCPUs (AMD EPYC).", "r²SCAN single point, with a search for lower electronic states, in the DFT code, 8 runs (144 atoms): 229 to 877 s each on 16 vCPUs (AMD EPYC, Intel Xeon).", "PBEsol single point, with a search for lower electronic states, in the DFT code, 5 runs (144 to 432 atoms): 20 to 54 s each on one H100.", "PBEsol single point, with a search for lower electronic states, in the DFT code (144 atoms): 190 s on 16 vCPUs (AMD EPYC).", "RPBE single point, with a search for lower electronic states, in the DFT code, 5 runs (144 to 432 atoms): 18 to 56 s each on one H100.", "RPBE single point, with a search for lower electronic states, in the DFT code (144 atoms): 171 s on 16 vCPUs (AMD EPYC).", "r²SCAN single point, with a search for lower electronic states, in the DFT code (144 atoms): 88 s on one H200.", "r²SCAN single point, with a search for lower electronic states, in the DFT code, 4 runs (144 to 432 atoms): 49 to 101 s each on one H100.", "PBEsol single point, with a search for lower electronic states, in the DFT code (144 atoms): 44 s on one H200.", "RPBE single point, with a search for lower electronic states, in the DFT code (144 atoms): 50 s on one H200.", "rev-vdW-DF2 stresses of the perfect crystal, for its lattice, in the DFT code (3 atoms): 36 s on 16 vCPUs (Intel Xeon).", "rev-vdW-DF2 single point, with a search for lower electronic states, in the DFT code, 2 runs (81 atoms): 104 to 112 s each on 8 vCPUs (AMD EPYC).", "r²SCAN relaxation (432 atoms): 14 s on one H100.", "rev-vdW-DF2 single point, with a search for lower electronic states, in the DFT code, 2 runs (432 atoms): 22 to 34 s each on one H100."]}